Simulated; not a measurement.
{"formula": "Tl3CrNp3Se8", "space_group": "R-3m", "property": "altermagnetism and spin splitting", "method": {"name": "r²SCAN+rVV10", "program": "dft", "known_error": "Its classing of a given order agreed with a second analysis for all 137 antiferromagnets in our tests, so it is as sure as the calculated order and structure."}, "notes": ["The values leave out spin–orbit coupling.", "The remaining notes are on the crystal's structure and ground state.", "A partly filled 5f shell has several states in r²SCAN, and a calculation can end in one that is up to 0.1 eV per atom above the lowest, with another gap and another ranking of the magnetic orders.", "The moments on neptunium are the spins alone, without the orbital moment, which opposes the spin and is usually as large or larger. The real moments on neptunium, and their order, may be quite different, or they may vanish.", "r²SCAN puts the filled 5f levels of neptunium too high and the empty ones too low, which can close a gap.", "Without a U, r²SCAN+rVV10 can turn an insulating sulfide or selenide with moments into a metal, as r²SCAN did GaV₄S₈ in our tests, though most such metals had no gap in HSE06 either.", "r²SCAN+rVV10 can give a metal moments that are too large, or that the real one lacks, and can choose the wrong order."], "caution": "The crystal's structure or ground state is in some doubt; see the notes after the results.", "structure": {"cell": {"a": 8.136, "c": 23.466}, "sites": [["Tl", "9d", 0.5, 0, 0.5], ["Cr", "3a", 0, 0, 0], ["Np", "9e", 0.5, 0, 0], ["Se", "6c", 0, 0, 0.2624], ["Se", "18h", 0.1542, 0.8458, 0.0648]], "relaxed_in": "r²SCAN+rVV10", "starting_structure": "a calculated one from the Alexandria database"}, "values": {"is_altermagnet": false, "largest_spin_moment_within_a_sphere_μB": 3.49}, "ground_state": {"method": "r²SCAN+rVV10", "program": "dft", "energy_above_hull_meV_per_atom": 56, "magnetic_order": "antiferromagnetic"}, "notes_on_the_results": {"notes": ["In the calculated order, spins are parallel out to 8.14 Å, and opposed in all of the Cr–Np pairs at 8.17 Å and in all of the Np–Np pairs at 8.17 Å. The real crystal's pattern can be another.", "It isn't an altermagnet, since a translation takes one spin's atoms to the other's, which makes the two spins' bands the same at every k-point. None of the orders that were searched is one.", "The remaining notes are on the crystal's structure and ground state.", "The Cr ions lie on a symmetry axis and, by a rough count from the net moment, may have their d level partly filled, and no run started from a Jahn–Teller distortion that alternates from ion to ion. So r²SCAN+rVV10 could have missed a gap that needs such a distortion, or an order of the orbitals or charges."]}}